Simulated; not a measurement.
{"film": "amorphous InGaZnO₄", "defect": "one added O", "series": "Added O atoms in amorphous InGaZnO₄, from site to site", "method": "Plane-wave PAW DFT in our DFT code, at the one k-point (¼, ¼, ¼) and at the film's own fixed lattice. r²SCAN found the structures, with the middle of a smooth cutoff at 330 eV in the searches and then at 540 eV. HSE06, DD-PBE0 and HISS are single points at those structures, at 510 eV. DD-PBE0 has 1/ε∞ = 0.276 of exact exchange, by the film's calculated ε∞, and HISS is a double range-separated hybrid. An even number of electrons was relaxed without spin, and then tested for a lower magnetic state in r²SCAN, but in the hybrids only at a peroxide's saddles with a narrow gap. \"HSE06, relaxed\" is no single point, but has each structure converged again in HSE06. At each charge DFT relaxed starting structures about the site. Where a first round of those gave a form of the wanted sort, with an even number of electrons, a learned potential proposed more. The lowest form of that sort was taken, which needn't be the lowest in the cell. Where hops were searched, it then settled, step by step, into any lower minimum that it reaches with its charge kept, either over less than 0.2 eV or, if that minimum is no hop away, by a way no higher than its lowest hop. The film wasn't annealed about it. At −2 the added O is an oxide ion like the rest, and is taken to be the one that is left over when all O are matched to the perfect film's sites by the least movement. At 0 two O are bonded, as a peroxide. The first starts lay within about 3.5 Å of the chosen O, and were followed wherever they relaxed to. The charge −1, which has one hole within 4.2 Å of the added O, was searched from their forms. A single hole counts as trapped if two atoms have at least 0.45 of its spin in r²SCAN, by Hirshfeld's moments. r²SCAN tends to spread a hole, and to distort the film too little about it. It may find none where a hybrid would, and the hybrids' single points may bind one too weakly. That, or a missed form, would make the correlation energy U too low. So a hole was also relaxed in HSE06 directly, with the metals pushed back from one O near the defect, and the spin set there. It began from r²SCAN's lowest minimum, or from the form with no hole, and r²SCAN's starts may include its result. In \"HSE06, relaxed\", levels and comparisons between sites take the lower of the two forms, unless that hole went over 4.2 Å away. Where it's over 0.1 eV the lower, those comparisons leave out the other methods' values that involve this charge, as a film's means always do. They leave out those values in every method where HSE06's hole didn't stay at the defect, and r²SCAN's lies over 0.2 eV above one that spread or went elsewhere. A formation energy has the Fermi level at the same method's conduction edge, counts O from ½O₂ at rest, and has Kumagai and Oba's correction for a charge's images. A level (q/q′) is the Fermi level at which those charges' lowest forms tie. Unless they say otherwise, levels are counted from the same method's conduction edge in the perfect cell, with its atoms at rest, so a positive one is in the band. The valence edge is that cell's highest filled level, and a level under it means that the holes would rather be in the band. Two charges' forms may lie at different places, and what is calculated from both then includes the energy of that move. The edges are from a 2×2×2 mesh through Γ. Electrons that spread over more than a quarter of the atoms are the band's, and give no value. Atoms' charges and spins, lengths and harmonic wavenumbers are r²SCAN's, the last with all but the defect's own atoms held. A free energy adds the ideal gases, those atoms' modes and an O₂'s spin states, less the chosen O's three modes for each O of the film that those atoms include or replace, and no other change in the film's vibrations or edges. To see whether the glass itself had relaxed, each of r²SCAN's forms was undone and relaxed, which can miss a gain. A form one hop away wasn't, and may include one. It's the end of a hop that was recorded, and others may end lower. In, Ga and Zn count as bonded to O, F or N within 2.65, 2.35 and 2.5 Å, and to Cl within 0.35 more. Two anions are bonded within 2.1 Å, or 2.3 with Cl. A metal's count of O leaves out an added O₂. Its bond to O is broken or made if it passes that length by 0.15 Å on both sides. Coordinates are in Å from the middle of the defect's anions, or from the O that has most of a lone hole, as are a form's distances to the chosen site and to other forms. The film's change leaves out any atom that is added or taken out, with its bonds.", "film's_making": "The film is modelled by 8 cubic, periodic and stoichiometric cells of 168 atoms, with no surface and no hydrogen of their own. A learned potential cooled each from a melt, at 10 K/ps from 1,900 to 700 K, at no pressure. r²SCAN relaxed the cells to zero pressure, though a cube keeps a shear stress of about 1 GPa, and aged them: it put a vacancy (neutral, and +2) or a proton at each O, or a hydride beside each metal atom, relaxed, undid that and relaxed again, and kept any form that was over 0.04 eV lower with no O–O or metal–metal bond. A wider search can still find lower ones. A sputtered or ALD film isn't made so, and its structure may differ.", "known_errors": "At 30 sites of ten such defects in three compositions, r²SCAN's search was repeated with up to twice the starts and other random shakes. Of their 55 forms, 51 kept their energy within 0.05 eV. The other four differed by 0.3 to 0.5 eV (20 to 35% of r²SCAN's mean gap), two each way, so a search can miss a lower form. In cells four times as large, relaxed again in r²SCAN at the lower cutoff and with no new search, 55 formation energies moved by 0.13 eV, and 39 levels by 0.12 (root mean squares; both about 9% of that gap). Those of charged added O, of two holes and of two trapped electrons moved by up to 0.5. At the same structures, 16 r²SCAN levels differed in VASP by 0.04 eV, and 47 formation energies by 0.08 (root mean squares; 3 and 6% of that gap). From each method's conduction edge, 27 two-electron levels of added O, and of N, F or Cl in an O's place, lay on average 0.60 eV higher in r²SCAN than in the RPA with G₀W₀'s edge, and 0.42 higher in HSE06 (20 and 14% of G₀W₀'s gap). DD-PBE0's and HISS's differed from the RPA's by 2 and 4% of it (root mean squares).", "lab_check": "No energy or level of this defect in an amorphous film was compared with a measurement, so those and their trends with composition are unchecked. We found no sound measured energy of a peroxide of In, Ga or Zn. In crystals, the enthalpies of making Li₂O₂, SrO₂ and BaO₂ from their metals' oxides and O₂ were compared with measured ones, at 298 K and with r²SCAN's harmonic modes. HSE06's were too high by 0.29 eV for each added O (a root mean square; 49% of their size), which misses our bar of 0.2 eV, DD-PBE0's by 49%, HISS's by 41% and r²SCAN's by 27%. HSE06's changes between metals were off by 17% of the measured changes, within our bar of 50%. HSE06's gap of amorphous InGaZnO₄ is 21% under measured ones, and DD-PBE0's and HISS's are 8 to 9% over.", "cell": {"atoms": "In24 Ga24 Zn24 O96", "side_Å": 12.93, "film's_density_g/cm³": 5.84}, "site": "cell 1, site 94, an O that was chosen at random, apart from its cell's others", "cell's_gap_eV": {"r²SCAN": 1.29, "HSE06": 2.4, "DD-PBE0": 3.35, "HISS": 3.29, "HSE06, relaxed": 2.44}, "calculated_static_permittivity_in_the_correction": 13.1, "charges": [{"charge": "0", "starting_structures": "48", "it_is": "a peroxide ion", "bonds": ["O–O at 1.484 Å"], "its_anions": [{"atom": "O", "its_metals_(and_how_many_O_each_has)": "Ga at 1.91 Å (4 O), In at 2.63 Å (6 O)", "Bader_charge_e": -0.73}, {"atom": "O", "its_metals_(and_how_many_O_each_has)": "In at 2.17 Å (5 O), In at 2.24 Å (5 O)", "Bader_charge_e": -0.67}], "from_the_chosen_site_Å": 2.81, "film's_change": {"furthest_move": "O by 0.63 Å", "move_over_0.5_Å": "2 O and 1 Zn", "bonds_broken": "1 Ga–O", "bonds_made": "1 Zn–O"}, "atoms_within_3.5_Å_xyz": "O 0.24 0.43 0.56; O -0.24 -0.43 -0.56; Ga -0.40 2.20 0.27; In -2.38 -0.19 -0.28; In 1.13 -0.07 -2.29; O 1.31 -2.13 1.06; O 2.60 0.55 -1.01; O -2.17 1.83 0.25; O 0.01 1.88 -2.16; Ga -0.39 -2.57 1.41; In 2.39 -0.55 1.72; O -2.09 -2.12 0.71; O 0.11 2.56 2.13; In -0.61 0.81 3.26", "its_own_atoms'_wavenumbers_cm⁻¹": [862, 516, 467, 316, 262, 228], "formation_energy_eV": {"r²SCAN": 0.45, "HSE06": 0.74, "DD-PBE0": 0.75, "HISS": 0.84, "HSE06, relaxed": 0.71}, "to_add_for_a_free_energy_eV": {"against": "0.2 bar of O₂"}}, {"charge": "−1", "starting_structures": "10, of which 8 trapped their charge on other atoms", "its_anions": [{"atom": "O", "its_metals_(and_how_many_O_each_has)": "Ga at 1.84 Å (4 O), In at 2.11 Å (5 O), In at 2.12 Å (5 O)", "Bader_charge_e": -1.29}], "atoms_with_at_least_0.1_of_the_hole's_spin": [{"atom": "O", "its_metals_(and_how_many_O_each_has)": "Ga at 1.87 Å (4 O), In at 2.10 Å (5 O)", "Bader_charge_e": -0.94, "spin": 0.56, "is_the_defect's_own_atom": false}, {"atom": "O", "its_metals_(and_how_many_O_each_has)": "In at 2.10 Å (5 O), In at 2.12 Å (5 O), In at 2.19 Å (5 O)", "Bader_charge_e": -1.1, "spin": 0.31, "from_the_first_Å": 2.3, "is_the_defect's_own_atom": false}], "from_the_chosen_site_Å": 3.65, "film's_change": {"furthest_move": "Zn by 1.18 Å", "move_over_0.5_Å": "2 Zn, 5 O, 1 Ga and 3 In", "bonds_broken": "3 In–O, 1 Ga–O and 4 Zn–O", "bonds_made": "2 In–O and 4 Zn–O"}, "atoms_within_3.5_Å_xyz": "O 0.00 0.00 0.00; Ga -0.48 -0.58 1.69; In 1.19 -1.12 -1.34; In 0.38 1.97 -0.67; O 0.63 0.57 -2.57; O -0.41 2.49 1.27; O 1.81 -2.31 0.22; O -2.21 0.06 2.01; O 0.81 0.06 2.89; O -0.53 -2.32 2.17; O 2.31 2.46 0.01; O 3.09 0.01 -1.54", "formation_energy_eV": {"r²SCAN": 0.1, "HSE06": 0.29, "DD-PBE0": -0.12, "HISS": -0.17, "HSE06, relaxed": 0.25}, "of_which_the_images'_correction_in_r²SCAN_eV": 0.03, "the_hole_as_it_relaxed_in_HSE06_directly,_with_that_method's_lengths_and_spins": {"its_anions": [{"atom": "O", "its_metals_(and_how_many_O_each_has)": "Ga at 1.84 Å (4 O), In at 2.10 Å (5 O), In at 2.11 Å (5 O)"}], "atoms_with_at_least_0.1_of_the_hole's_spin": [{"atom": "O", "its_metals_(and_how_many_O_each_has)": "Ga at 1.88 Å (4 O), In at 2.09 Å (5 O)", "spin": 0.64, "is_the_defect's_own_atom": false}, {"atom": "O", "its_metals_(and_how_many_O_each_has)": "In at 2.10 Å (5 O), In at 2.12 Å (5 O), In at 2.19 Å (5 O)", "spin": 0.28, "from_the_first_Å": 2.26, "is_the_defect's_own_atom": false}], "from_the_chosen_site_Å": 3.64, "from_the_other_charges'_forms_Å": {"0": 2.4, "−2": 0.2}, "film's_change": {"furthest_move": "Zn by 1.18 Å", "move_over_0.5_Å": "2 Zn, 5 O, 1 Ga and 3 In", "bonds_broken": "3 In–O, 3 Ga–O and 4 Zn–O", "bonds_made": "2 In–O and 4 Zn–O"}, "formation_energy_eV": {"HSE06, relaxed": 0.25}}}, {"charge": "−2", "starting_structures": "39", "it_is": "an oxide ion", "its_anions": [{"atom": "O", "its_metals_(and_how_many_O_each_has)": "Ga at 1.87 Å (4 O), In at 2.11 Å (5 O), In at 2.11 Å (5 O)", "Bader_charge_e": -1.29}], "from_the_chosen_site_Å": 3.75, "film's_change": {"furthest_move": "Zn by 1.18 Å", "move_over_0.5_Å": "2 Zn, 6 O, 1 Ga and 3 In", "bonds_broken": "3 In–O, 2 Ga–O and 3 Zn–O", "bonds_made": "2 In–O and 4 Zn–O"}, "atoms_within_3.5_Å_xyz": "O 0.00 0.00 0.00; Ga -0.27 -0.55 1.77; In 1.32 -1.10 -1.23; In 0.50 1.97 -0.58; O 0.78 0.58 -2.50; O -0.26 2.49 1.39; O 1.30 -0.12 2.59; O -2.03 0.07 2.13; O 1.98 -2.28 0.31; O -0.45 -2.31 2.24; O 2.45 2.48 0.05", "its_own_atoms'_wavenumbers_cm⁻¹": [617, 481, 282], "formation_energy_eV": {"r²SCAN": -1.13, "HSE06": -1.34, "DD-PBE0": -2.17, "HISS": -2.31, "HSE06, relaxed": -1.39}, "of_which_the_images'_correction_in_r²SCAN_eV": 0.28, "to_add_for_a_free_energy_eV": {"against": "0.2 bar of O₂"}}], "between_the_charges'_forms_in_r²SCAN_Å": {"0 and −1": 2.4, "0 and −2": 2.5, "−1 and −2": 0.2}, "levels_from_the_conduction_edge_eV": {"(0/−2)": {"r²SCAN": -0.79, "HSE06": -1.04, "DD-PBE0": -1.46, "HISS": -1.58, "HSE06, relaxed": -1.05}, "(0/−1)": {"r²SCAN": -0.36, "HSE06": -0.45, "DD-PBE0": -0.87, "HISS": -1.01, "HSE06, relaxed": -0.46}, "(−1/−2)": {"r²SCAN": -1.23, "HSE06": -1.63, "DD-PBE0": -2.05, "HISS": -2.15, "HSE06, relaxed": -1.64}}, "those_levels_over_the_valence_edge_eV": {"(0/−2)": {"r²SCAN": 0.49, "HSE06": 1.36, "DD-PBE0": 1.88, "HISS": 1.72, "HSE06, relaxed": 1.39}, "(0/−1)": {"r²SCAN": 0.93, "HSE06": 1.96, "DD-PBE0": 2.47, "HISS": 2.28, "HSE06, relaxed": 1.98}, "(−1/−2)": {"r²SCAN": 0.06, "HSE06": 0.77, "DD-PBE0": 1.29, "HISS": 1.15, "HSE06, relaxed": 0.8}}, "correlation_energy_U,_the_second_electron's_level_less_the_first's_eV": {"r²SCAN": -0.87, "HSE06": -1.18, "DD-PBE0": -1.18, "HISS": -1.14, "HSE06, relaxed": -1.17}, "stablest_of_these_charges_at_the_conduction_edge,_before_any_hop": {"r²SCAN": "−2", "HSE06": "−2", "DD-PBE0": "−2", "HISS": "−2", "HSE06, relaxed": "−2"}, "those_methods_agree_on_it": true, "notes": ["At charge −1, the film doesn't go back once the defect is undone, but in r²SCAN stays 0.22 eV over where it began.", "At charge −2, the film doesn't go back once the defect is undone, but in r²SCAN stays 0.22 eV over where it began.", "At charge −1, r²SCAN's search also reached a form that is 0.24 eV lower, but isn't counted, as it traps its charge on other atoms."], "note_on_the_runs": "A run of rough relaxations has up to four, with the time of all and the steps of the longest.", "run_times": ["rough r²SCAN relaxations of a search, in our DFT code, 30 runs (169 atoms): 79 to 681 s each on 8 vCPUs (AMD EPYC, Intel Xeon).", "relaxations with a learned potential, and not DFT, 2 runs (169 atoms): 7 to 9 s each on one shared H100.", "rough r²SCAN relaxations of a search, in our DFT code, 11 runs (168 to 169 atoms): 51 to 878 s each on 4 vCPUs (AMD EPYC, Intel Xeon).", "r²SCAN relaxation and single point, in our DFT code, 7 runs (168 to 169 atoms): 174 to 634 s each on 8 vCPUs (AMD EPYC, Intel Xeon).", "single points in HSE06, DD-PBE0, HISS, with the search for lower states, in our DFT code, 4 runs (169 atoms): 52 to 145 s each on one H100.", "HSE06 relaxation and single point, in our DFT code, 5 runs (169 atoms): 28 to 114 s each on one H100.", "r²SCAN force constants by finite differences, in our DFT code, 3 runs (168 to 169 atoms): 167 to 1,073 s each on 8 vCPUs (AMD EPYC, Intel Xeon).", "the molecule O₂ in each method, in our DFT code (2 atoms): 231 s on 8 vCPUs (AMD EPYC).", "single points in HSE06, DD-PBE0, HISS, with the search for lower states, in our DFT code (168 atoms): 60 s on one H200.", "HSE06 relaxation and single point, in our DFT code (168 atoms): 20 s on one H200.", "single points in r²SCAN, HSE06, DD-PBE0, HISS, with the search for lower states, in our DFT code (168 atoms): 117 s on one H200.", "single points in HSE06, with the search for lower states, in our DFT code (168 atoms): 53 s on one H200."]}